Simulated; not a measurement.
{"series": "Ions by the loss of SiH3 from Si(SiH3)X2, in the gas", "what_changes": "the ligand X", "about": "These values are gathered from the members' own records, and the series may have further members that aren't given here. A pair of members is compared in the methods that have both. The methods disagree on it if two put it in opposite orders, each by more than any stated margin, and it's otherwise too close to tell if one is within that margin. Signs are counted likewise. A percentage is null where the mean size is within the margin. Agreement between methods doesn't show that they're right.", "quantities": [{"quantity": "the threshold at 0 K of dissociative attachment, with the electron on what is lost, in eV", "methods_and_checks": ["A threshold is the least energy that an electron has to bring for the parts at rest, with no barrier or resonance calculated, and a negative one means that the step gives out energy. Single points in PySCF, in a triple-zeta basis with diffuse functions (quadruple zeta for CCSD(T)), on ωB97X-D3(BJ) structures, with a shared spin–orbit shift and, unless the value is vertical, zero-point energy. A member may never have been made. Each ion has the lowest form that any start reached. Other isomers weren't searched for, and may lie lower. Thresholds of attachment aren't checked against measurements."], "members": [{"member": "e⁻ + Si2H5 → SiH2 + SiH3⁻ (X = H)", "ωB97M-V": 0.86, "PBE0-D3(BJ)": 1.29, "r²SCAN-D4": 1.37, "B2GP-PLYP-D3(BJ)": 1.22, "CCSD(T)": 1.01}, {"member": "e⁻ + SiMe2(SiH3) → SiMe2 + SiH3⁻ (X = Me)", "ωB97M-V": 0.71, "PBE0-D3(BJ)": 1.14, "r²SCAN-D4": 1.19, "B2GP-PLYP-D3(BJ)": 1.07, "CCSD(T)": 0.86}, {"member": "e⁻ + Si(SiH3)F2 → SiF2 + SiH3⁻ (X = F)", "ωB97M-V": -0.4, "PBE0-D3(BJ)": 0.05, "r²SCAN-D4": 0.11, "B2GP-PLYP-D3(BJ)": -0.01, "CCSD(T)": -0.23}, {"member": "e⁻ + Si(SiH3)Cl2 → SiCl2 + SiH3⁻ (X = Cl)", "ωB97M-V": -0.04, "PBE0-D3(BJ)": 0.38, "r²SCAN-D4": 0.41, "B2GP-PLYP-D3(BJ)": 0.34, "CCSD(T)": 0.12}], "agreement": {"margin": 0.05, "all methods": {"on_each_member's_sign": {"agree": 2, "disagree": 1, "too_close_to_tell": 1}, "on_each_pair's_order": {"agree": 6, "disagree": 0}}, "PBE0-D3(BJ) against ωB97M-V": {"on_each_member's_sign": {"agree": 2, "disagree": 0, "too_close_to_tell": 2}, "on_each_pair's_order": {"agree": 6, "disagree": 0}, "mean_difference": 0.432, "mean_absolute_difference_as_percent_of_the_mean_size": 86.1, "mean_absolute_difference_in_changes_between_members_as_percent_of_their_mean_size": 2.0}, "r²SCAN-D4 against ωB97M-V": {"on_each_member's_sign": {"agree": 2, "disagree": 1, "too_close_to_tell": 1}, "on_each_pair's_order": {"agree": 6, "disagree": 0}, "mean_difference": 0.488, "mean_absolute_difference_as_percent_of_the_mean_size": 97.0, "mean_absolute_difference_in_changes_between_members_as_percent_of_their_mean_size": 4.6}, "B2GP-PLYP-D3(BJ) against ωB97M-V": {"on_each_member's_sign": {"agree": 2, "disagree": 0, "too_close_to_tell": 2}, "on_each_pair's_order": {"agree": 6, "disagree": 0}, "mean_difference": 0.373, "mean_absolute_difference_as_percent_of_the_mean_size": 74.1, "mean_absolute_difference_in_changes_between_members_as_percent_of_their_mean_size": 2.4}, "CCSD(T) against ωB97M-V": {"on_each_member's_sign": {"agree": 3, "disagree": 0, "too_close_to_tell": 1}, "on_each_pair's_order": {"agree": 6, "disagree": 0}, "mean_difference": 0.158, "mean_absolute_difference_as_percent_of_the_mean_size": 31.3, "mean_absolute_difference_in_changes_between_members_as_percent_of_their_mean_size": 1.5}}}, {"quantity": "the threshold at 0 K of dissociative ionisation, in eV", "methods_and_checks": ["A threshold is the least energy that an electron has to bring for the parts at rest, with no barrier or resonance calculated, and a negative one means that the step gives out energy. Single points in PySCF, in a triple-zeta basis with diffuse functions (quadruple zeta for CCSD(T)), on ωB97X-D3(BJ) structures, with a shared spin–orbit shift and, unless the value is vertical, zero-point energy. A member may never have been made. Each ion has the lowest form that any start reached. Other isomers weren't searched for, and may lie lower. The check that follows covers only the members that are marked as within it. On 16 measured thresholds of dissociative ionisation (of halomethanes, three hydrides and three carbonyls), ωB97M-V is off by a mean of 0.25 eV (2.1%), which passes the limit of 3% that was set beforehand, as do its trends."], "members": [{"member": "e⁻ + Si2H5 → SiH2⁺ + SiH3 + 2 e⁻ (X = H)", "ωB97M-V": 11.35, "PBE0-D3(BJ)": 11.53, "r²SCAN-D4": 11.52, "B2GP-PLYP-D3(BJ)": 11.37, "CCSD(T)": 11.49}, {"member": "e⁻ + SiMe2(SiH3) → SiMe2⁺ + SiH3 + 2 e⁻ (X = Me)", "ωB97M-V": 9.9, "PBE0-D3(BJ)": 10.02, "r²SCAN-D4": 9.94, "B2GP-PLYP-D3(BJ)": 9.95, "CCSD(T)": 10.08}, {"member": "e⁻ + Si(SiH3)F2 → SiF2⁺ + SiH3 + 2 e⁻ (X = F)", "ωB97M-V": 11.84, "PBE0-D3(BJ)": 11.98, "r²SCAN-D4": 11.83, "B2GP-PLYP-D3(BJ)": 11.87, "CCSD(T)": 11.92}, {"member": "e⁻ + Si(SiH3)Cl2 → SiCl2⁺ + SiH3 + 2 e⁻ (X = Cl)", "ωB97M-V": 11.03, "PBE0-D3(BJ)": 11.15, "r²SCAN-D4": 11.01, "B2GP-PLYP-D3(BJ)": 11.08, "CCSD(T)": 11.12}], "agreement": {"margin": 0.05, "all methods": {"on_each_member's_sign": {"agree": 4, "disagree": 0}, "on_each_pair's_order": {"agree": 6, "disagree": 0}}, "PBE0-D3(BJ) against ωB97M-V": {"on_each_member's_sign": {"agree": 4, "disagree": 0}, "on_each_pair's_order": {"agree": 6, "disagree": 0}, "mean_difference": 0.14, "mean_absolute_difference_as_percent_of_the_mean_size": 1.3, "mean_absolute_difference_in_changes_between_members_as_percent_of_their_mean_size": 3.3}, "r²SCAN-D4 against ωB97M-V": {"on_each_member's_sign": {"agree": 4, "disagree": 0}, "on_each_pair's_order": {"agree": 6, "disagree": 0}, "mean_difference": 0.045, "mean_absolute_difference_as_percent_of_the_mean_size": 0.5, "mean_absolute_difference_in_changes_between_members_as_percent_of_their_mean_size": 10.1}, "B2GP-PLYP-D3(BJ) against ωB97M-V": {"on_each_member's_sign": {"agree": 4, "disagree": 0}, "on_each_pair's_order": {"agree": 6, "disagree": 0}, "mean_difference": 0.0375, "mean_absolute_difference_as_percent_of_the_mean_size": 0.3, "mean_absolute_difference_in_changes_between_members_as_percent_of_their_mean_size": 1.8}, "CCSD(T) against ωB97M-V": {"on_each_member's_sign": {"agree": 4, "disagree": 0}, "on_each_pair's_order": {"agree": 6, "disagree": 0}, "mean_difference": 0.123, "mean_absolute_difference_as_percent_of_the_mean_size": 1.1, "mean_absolute_difference_in_changes_between_members_as_percent_of_their_mean_size": 5.7}}}, {"quantity": "the threshold at 0 K of dissociative attachment, with the electron on what remains, in eV", "methods_and_checks": ["A threshold is the least energy that an electron has to bring for the parts at rest, with no barrier or resonance calculated, and a negative one means that the step gives out energy. Single points in PySCF, in a triple-zeta basis with diffuse functions (quadruple zeta for CCSD(T)), on ωB97X-D3(BJ) structures, with a shared spin–orbit shift and, unless the value is vertical, zero-point energy. A member may never have been made. Each ion has the lowest form that any start reached. Other isomers weren't searched for, and may lie lower. Thresholds of attachment aren't checked against measurements."], "members": [{"member": "e⁻ + Si2H5 → SiH2⁻ + SiH3 (X = H)", "ωB97M-V": 1.33, "PBE0-D3(BJ)": 1.36, "r²SCAN-D4": 1.27, "B2GP-PLYP-D3(BJ)": 1.44, "CCSD(T)": 1.32}, {"member": "e⁻ + SiMe2(SiH3) → SiMe2⁻ + SiH3 (X = Me)", "ωB97M-V": 1.83, "PBE0-D3(BJ)": 1.91, "r²SCAN-D4": 1.8, "B2GP-PLYP-D3(BJ)": 1.9, "CCSD(T)": 1.79}, {"member": "e⁻ + Si(SiH3)F2 → SiF2⁻ + SiH3 (X = F)", "ωB97M-V": 0.84, "PBE0-D3(BJ)": 0.91, "r²SCAN-D4": 0.88, "B2GP-PLYP-D3(BJ)": 0.96, "CCSD(T)": 0.9}, {"member": "e⁻ + Si(SiH3)Cl2 → SiCl2⁻ + SiH3 (X = Cl)", "ωB97M-V": 0.33, "PBE0-D3(BJ)": 0.4, "r²SCAN-D4": 0.34, "B2GP-PLYP-D3(BJ)": 0.41, "CCSD(T)": 0.33}], "agreement": {"margin": 0.05, "all methods": {"on_each_member's_sign": {"agree": 4, "disagree": 0}, "on_each_pair's_order": {"agree": 6, "disagree": 0}}, "PBE0-D3(BJ) against ωB97M-V": {"on_each_member's_sign": {"agree": 4, "disagree": 0}, "on_each_pair's_order": {"agree": 6, "disagree": 0}, "mean_difference": 0.0625, "mean_absolute_difference_as_percent_of_the_mean_size": 5.8, "mean_absolute_difference_in_changes_between_members_as_percent_of_their_mean_size": 3.0}, "r²SCAN-D4 against ωB97M-V": {"on_each_member's_sign": {"agree": 4, "disagree": 0}, "on_each_pair's_order": {"agree": 6, "disagree": 0}, "mean_difference": -0.01, "mean_absolute_difference_as_percent_of_the_mean_size": 3.2, "mean_absolute_difference_in_changes_between_members_as_percent_of_their_mean_size": 6.8}, "B2GP-PLYP-D3(BJ) against ωB97M-V": {"on_each_member's_sign": {"agree": 4, "disagree": 0}, "on_each_pair's_order": {"agree": 6, "disagree": 0}, "mean_difference": 0.095, "mean_absolute_difference_as_percent_of_the_mean_size": 8.8, "mean_absolute_difference_in_changes_between_members_as_percent_of_their_mean_size": 3.6}, "CCSD(T) against ωB97M-V": {"on_each_member's_sign": {"agree": 4, "disagree": 0}, "on_each_pair's_order": {"agree": 6, "disagree": 0}, "mean_difference": 0.0025, "mean_absolute_difference_as_percent_of_the_mean_size": 2.5, "mean_absolute_difference_in_changes_between_members_as_percent_of_their_mean_size": 6.2}}}]}